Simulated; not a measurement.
{"formula": "Sn2TeS3", "space_group": "C2/m", "property": "dielectric response", "method": {"name": "r²SCAN perturbation theory for the field, and r²SCAN+rVV10 finite displacements for the vibrations, at 0 K", "program": "dft", "known_error": "In our tests against measurements, in r²SCAN, electronic permittivities of main-group and closed-shell compounds were typically 4% too high (65 crystals), and static ones under 20 were 4% off (85, mostly measured at room temperature)."}, "notes": ["In our tests on crystals that have gaps under 1.5 eV and no Pb or Bi, the electronic permittivity was up to 40% off.", "The indices and the reflectance, at normal incidence, hold well below the gap and above the vibrations, and the polarisability is by Clausius and Mossotti's relation. A single permittivity is a mean over directions, and the single index and the reflectance follow from the mean electronic permittivity. The principal indices are listed lowest first, and the birefringence is their spread.", "Tensors have x along a and y in the plane of a and b, and a Born tensor is that of the atom at its site's listed position, with a row for each direction of the field. An element's sites are numbered in the structure's order.", "The listed frequencies are harmonic, at Γ and transverse, with each degenerate set given once. Stability away from Γ wasn't calculated.", "The values leave out spin–orbit coupling.", "The remaining notes are on the crystal's structure and ground state.", "Without spin–orbit coupling, a narrow gap in r²SCAN+rVV10 of a compound of Sb, Te, Hg or Tl can be too wide as well as too narrow."], "caution": "Some of these results are doubtful; see the notes after them.", "values": {"static_permittivity": 16.0, "electronic_permittivity": 8.74, "ionic_permittivity": 7.21, "refractive_index": 2.96, "principal_refractive_indices": [2.696, 3.068, 3.086], "birefringence": 0.39, "reflectance_below_the_gap": 0.244, "electronic_polarisability_Å3_per_formula_unit": 26.5, "static_permittivity_tensor": [[7.98, 0, -0.1], [0, 19.8, 0], [-0.1, 0, 20.1]], "electronic_permittivity_tensor": [[7.28, 0, -0.15], [0, 9.41, 0], [-0.15, 0, 9.52]], "born_charges_e": [{"site": "Sn1", "mean": 3.87, "tensor": [[1.95, 0, -0.21], [0, 4.99, 0], [-0.01, 0, 4.69]]}, {"site": "Sn2", "mean": 4.06, "tensor": [[1.89, 0, 0.22], [0, 5.02, 0], [0.1, 0, 5.29]]}, {"site": "Te", "mean": -1.39, "tensor": [[-0.51, 0, 0.03], [0, -1.77, 0], [0.1, 0, -1.91]]}, {"site": "S1", "mean": -2.03, "tensor": [[-0.9, 0, -0.16], [0, -2.9, 0], [-0.09, 0, -2.29]]}, {"site": "S2", "mean": -2.26, "tensor": [[-1.21, 0.16, 0.07], [0.21, -2.67, 0.28], [-0.05, 0.33, -2.89]]}], "infrared_active_frequencies_cm-1": [67, 83, 121, 131, 138, 176, 187, 189, 218, 238, 241, 261, 277, 294, 312], "permittivity_that_each_adds": [0.05, 0.07, 0.55, 0.79, 0.07, 0.08, 2.3, 1.63, 0.74, 0.07, 0.49, 0.0, 0.16, 0.01, 0.19], "other_optical_frequencies_cm-1": [62, 66, 77, 83, 114, 119, 134, 160, 186, 188, 214, 231, 244, 251, 251, 286, 288, 300], "highest_polar_longitudinal_frequency_cm-1": 324}, "structure": {"cell": {"a": 12.514, "b": 7.539, "c": 9.026, "beta": 133.59}, "sites": [["Sn", "4g", 0, 0.2456, 0], ["Sn", "4i", 0.2509, 0, 0.4963], ["Te", "4i", 0.4339, 0, 0.1658], ["S", "4i", 0.0287, 0, 0.8306], ["S", "8j", 0.2196, 0.2469, 0.6673]], "relaxed_in": "r²SCAN+rVV10", "starting_structure": "a calculated one from the Open Quantum Materials Database"}, "ground_state": {"method": "r²SCAN+rVV10", "program": "dft", "energy_above_hull_meV_per_atom": 40, "magnetic_order": "none"}, "notes_on_the_results": {"notes": ["Light that passes straight through the layers has indices of 3.068 and 3.084, which differ by 0.016. The least direct gap is only 0.83 eV in r²SCAN+rVV10, whose gaps are usually too narrow, so the electronic permittivity and the figures that grow with it may be too large. In our tests r²SCAN's ε∞ was 7% above measurement in GaAs, but 29% in Cu₂O, whose band edge has d states.", "For a field straight across the layers the static permittivity is 7.98. Of the 7.21 that the ions add to the mean permittivity, 2.30 comes from the vibration at 187 cm⁻¹ (kinetic energy 74% S and 26% Sn), 1.63 from that at 189 cm⁻¹ (84% S and 16% Sn) and 0.79 from that at 131 cm⁻¹ (49% Te and 44% Sn). The lowest vibration that adds 0.1 or more is at 121 cm⁻¹ (50% Te, 29% Sn and 21% S), and adds 0.55. The polar vibrations' mean frequency, weighted by what each adds and taken over inverse squares, is 172 cm⁻¹. That leaves out those under 83 cm⁻¹, which together add only 0.05.", "The lowest optical vibration's kinetic energy is 54% Sn and 42% Te, and the highest one's 65% S and 34% Sn.", "The structure's symmetry forbids piezoelectricity.", "The remaining notes are on the crystal's structure and ground state.", "The crystal's relaxation moved far from the starting structure.", "The crystal's relaxation began in space group P-1 with 12 atoms in the primitive cell, and ended within 0.03 Å of the higher symmetry of space group C2/m."]}, "run_times": {"this_property": ["r²SCAN+rVV10 finite-difference Γ-point phonons with their ground state (12 atoms, 80 k-points): 5.0 min on 16 vCPUs (Intel Xeon).", "r²SCAN DFPT permittivity and Born charges with their ground state (12 atoms, 80 k-points, further k-points of its own for the field's response): 50 s on 16 vCPUs (AMD EPYC).", "Together these used 94 vCPU-minutes."]}}